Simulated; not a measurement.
{"formula": "SnSeS", "space_group": "P3m1", "property": "dielectric response", "method": {"name": "r²SCAN perturbation theory for the field, and r²SCAN+rVV10 finite displacements for the vibrations, at 0 K", "program": "dft", "known_error": "In our tests against measurements, in r²SCAN, electronic permittivities of main-group and closed-shell compounds were typically 4% too high (65 crystals), and static ones under 20 were 4% off (85, mostly measured at room temperature)."}, "notes": ["In our tests on crystals that have gaps under 1.5 eV and no Pb or Bi, the electronic permittivity was up to 40% off.", "The indices and the reflectance, at normal incidence, hold well below the gap and above the vibrations, and the polarisability is by Clausius and Mossotti's relation. A single permittivity is a mean over directions, and the single index and the reflectance follow from the mean electronic permittivity. The principal indices are listed lowest first, and the birefringence is their spread.", "Tensors have x along a and y in the plane of a and b, and a Born tensor is that of the atom at its site's listed position, with a row for each direction of the field.", "The listed frequencies are harmonic, at Γ and transverse, with each degenerate set given once. Stability away from Γ wasn't calculated.", "The static permittivity is for a cell that keeps its shape, so it leaves out any part from a piezoelectric strain.", "The values leave out spin–orbit coupling.", "The remaining notes are on the crystal's structure and ground state.", "The gap in r²SCAN+rVV10 is typically 20 to 30% too narrow, by our tests.", "With spin–orbit coupling a gap in r²SCAN+rVV10 is usually too narrow, so it needn't be nearer the real one than the gap without."], "structure": {"cell": {"a": 3.744, "c": 6.097}, "sites": [["Sn", "1a", 0, 0, 0], ["Se", "1b", "1/3", "2/3", 0.2611], ["S", "1c", "2/3", "1/3", 0.7624]], "relaxed_in": "r²SCAN+rVV10", "starting_structure": "a calculated one from the Materials Project"}, "values": {"static_permittivity": 14.9, "electronic_permittivity": 7.9, "ionic_permittivity": 6.99, "refractive_index": 2.81, "principal_refractive_indices": [2.486, 2.959, 2.959], "birefringence": 0.473, "reflectance_below_the_gap": 0.226, "electronic_polarisability_Å3_per_formula_unit": 12.3, "static_permittivity_tensor": [[19.0, 0, 0], [0, 19.0, 0], [0, 0, 6.68]], "electronic_permittivity_tensor": [[8.76, 0, 0], [0, 8.76, 0], [0, 0, 6.18]], "born_charges_e": [{"site": "Sn", "mean": 3.92, "tensor": [[4.96, 0, 0], [0, 4.96, 0], [0, 0, 1.83]]}, {"site": "Se", "mean": -1.89, "tensor": [[-2.45, 0, 0], [0, -2.45, 0], [0, 0, -0.77]]}, {"site": "S", "mean": -2.03, "tensor": [[-2.52, 0, 0], [0, -2.52, 0], [0, 0, -1.06]]}], "infrared_active_frequencies_cm-1": [145, 193, 228, 318], "permittivity_that_each_adds": [2.5, 4.32, 0.03, 0.14], "other_optical_frequencies_cm-1": [], "highest_polar_longitudinal_frequency_cm-1": 329}, "ground_state": {"method": "r²SCAN+rVV10", "program": "dft", "energy_above_hull_meV_per_atom": 14, "magnetic_order": "none"}, "notes_on_the_results": {"notes": ["Of the 6.99 that the ions add to the mean permittivity, 4.32 comes from the vibration at 193 cm⁻¹ (kinetic energy 79% S and 21% Sn) and 2.50 from that at 145 cm⁻¹ (66% Se and 27% Sn). The polar vibrations' mean frequency, weighted by what each adds and taken over inverse squares, is 172 cm⁻¹.", "The lowest optical vibration's kinetic energy is 66% Se and 27% Sn, and the highest one's 72% S and 27% Sn.", "The remaining notes are on the crystal's structure and ground state.", "Another structure of this formula, one from OQMD in space group Pmn2_1, lies 9 meV per atom below the crystal."]}, "run_times": {"this_property": ["r²SCAN+rVV10 finite-difference Γ-point phonons with their ground state (3 atoms, 243 k-points): 25 s on 4 vCPUs (AMD EPYC).", "r²SCAN DFPT permittivity and Born charges with their ground state (3 atoms, 243 k-points, further k-points of its own for the field's response): 26 s on 4 vCPUs (Intel Xeon).", "Together these used 3.4 vCPU-minutes."]}}